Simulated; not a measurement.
{"formula": "MgZrO3", "space_group": "Pnma", "property": "relaxed structure and formation energy", "method": {"name": "r²SCAN", "program": "dft", "known_error": "On oxides and halides in our tests, it missed measured formation enthalpies by 0.07 eV per atom and volumes by 1% on average. Its competing phases and elements may have used any of our builds. Put on one zero, their energies agreed within 0.13 meV per atom in nine of ten, but about one magnetic run in fifty ended in another state."}, "notes": ["A learned potential took the relaxation's first steps, and DFT finished it. No distortion of lower symmetry was looked for, except any that an order of spins or orbitals brings, so the crystal may be unstable against one.", "The hull is built from a list of measured and predicted phases of these elements, in the same method. Most of those were relaxed by a learned potential and then loosely by DFT, which in a few left the potential's cell as it was.", "In our tests the cohesive energies of 22 transition metals missed by 0.4 eV per atom on average, and a compound carries its elements' errors in proportion.", "A label such as O1 counts that element's sites, in the structure's order.", "The formation energy is relative to hcp Mg, ω-Zr (lower in r²SCAN than its usual form) and O₂ molecules.", "The gap in r²SCAN is typically 20 to 30% too narrow, by our tests."], "values": {"formation_energy_eV_per_atom": -3.303, "energy_above_hull_meV_per_atom": 131, "cohesive_energy_eV_per_atom": 6.49, "band_gap_eV": 4.56, "gap_is_direct": true, "least_direct_gap_eV": 4.56, "density_g_per_cm3": 4.74, "volume_Å3_per_atom": 11.46, "magnetic_order": "none", "dimensions_of_bonding": 3, "is_polar": false, "nearest_neighbours_Å": {"Mg–O": 2.03, "Zr–O": 2.08}, "neighbours": {"Mg": "8 O (4 at 2.03 to 2.17 and 4 at 2.77 to 2.78 Å)", "Zr": "6 O (4 at 2.08 and 2 at 2.14 Å) [ZrO₆ octahedron, angles 85 to 95°]", "O1": "2 Mg at 2.05 and 2.17 Å and 2 Zr at 2.14 Å", "O2": "3 Mg (1 at 2.03, 1 at 2.77 and 1 at 2.78 Å) and 2 Zr at 2.08 Å"}, "shortest_distances_of_other_pairs_Å": {"Mg–Zr": 3.21, "Mg–Mg": 3.79, "Zr–Zr": 3.82}, "lowest_mixture_of_other_formulas": [{"formula": "ZrO2", "space_group": "P2_1/c", "share_of_atoms": 0.6, "formation_energy_eV_per_atom": -3.742, "structure_is_from": "the Materials Project"}, {"formula": "MgO", "space_group": "Fm-3m", "share_of_atoms": 0.4, "formation_energy_eV_per_atom": -2.973, "structure_is_from": "the Materials Project"}], "energy_above_that_mixture_meV_per_atom": 131}, "structure": {"cell": {"a": 5.48, "b": 7.848, "c": 5.328}, "sites": [["Mg", "4c", 0.0369, 0.25, 0.4952], ["Zr", "4a", 0, 0, 0], ["O", "4c", 0.4136, 0.25, 0.3671], ["O", "8d", 0.1727, 0.5715, 0.3324]], "relaxed_in": "r²SCAN", "before_relaxation": {"source": "a calculated one from the Open Quantum Materials Database", "space_group": "Pnma", "cell": {"a": 5.485, "b": 7.855, "c": 5.348}, "sites": [["Mg", "4c", 0.0358, 0.25, 0.4926], ["Zr", "4a", 0, 0, 0], ["O", "4c", 0.4099, 0.25, 0.3661], ["O", "8d", 0.1706, 0.5721, 0.3343]]}}, "notes_on_the_results": {"notes": ["Through its 8 O, Mg shares faces with 2 Zr, edges with 4 Mg and 4 Zr, and corners with 6 Mg and 2 Zr. Through its 6 O, Zr shares faces with 2 Mg, edges with 4 Mg, and corners with 2 Mg and 6 Zr (Zr–O–Zr 133°).", "Another structure of this formula, one from Alexandria in space group R3c, lies 84 meV per atom below the crystal. That structure has a formation energy of −3.387 eV per atom and 11.5 Å³ per atom, and is listed with 10 atoms in its primitive cell. On its own mesh of k-points, that structure's gap is 5.3 eV in r²SCAN.", "The relaxed crystal is itself among the listed phases, one built by analogy with a form of CaZrO₃.", "No moments survive from a start with parallel spins.", "The band gap is direct, at Γ."]}, "run_times": {"relaxation_and_ground_state": ["The learned potential PET-MAD, first guess at the structure, which DFT may not use (20 atoms): 10 s on 4 vCPUs (Intel Xeon).", "r²SCAN single point, 2 runs (20 atoms): 13 s (36 k-points, spin-polarised) and 17 s (180 k-points) on 4 vCPUs (AMD EPYC).", "r²SCAN relaxation (20 atoms, 36 k-points, 5 steps): 13 s on 4 vCPUs (AMD EPYC).", "r²SCAN single point with band energies (20 atoms, 36 k-points, bands at 72 k-points): 9 s on 16 vCPUs (AMD EPYC).", "r²SCAN single point with band energies (20 atoms, 36 k-points, bands at 15 k-points): 9 s on 4 vCPUs (AMD EPYC).", "Together these used 6.5 vCPU-minutes."]}}